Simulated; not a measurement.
{"formula": "Zr5Cu3", "space_group": "P4/mmm", "property": "relaxed structure and formation energy", "method": {"name": "r²SCAN", "program": "dft", "known_error": "On alloys and other crystals with few anions or none in our tests, it missed measured formation enthalpies by 0.05 eV per atom and volumes by 1.5% on average. Its competing phases and elements may have used any of our builds. Put on one zero, their energies agreed within 0.13 meV per atom in nine of ten, but about one magnetic run in fifty ended in another state."}, "notes": ["A learned potential took the relaxation's first steps, and DFT finished it. No distortion of lower symmetry was looked for, except any that an order of spins or orbitals brings, so the crystal may be unstable against one.", "The hull is built from a list of measured and predicted phases of these elements, in the same method. Most of those were relaxed by a learned potential and then loosely by DFT, which in a few left the potential's cell as it was.", "In our tests the cohesive energies of 22 transition metals missed by 0.4 eV per atom on average, and a compound carries its elements' errors in proportion.", "The states at the Fermi level are averaged over about 0.1 eV.", "A label such as Zr1 counts that element's sites, in the structure's order.", "The formation energy is relative to ω-Zr (lower in r²SCAN than its usual form) and fcc Cu.", "Our list of phases has no other structure of this formula, so none was compared.", "r²SCAN can give a metal moments that are too large, or that the real one lacks, and can choose the wrong order."], "caution": "Some of these results are doubtful; see the notes after them.", "values": {"formation_energy_eV_per_atom": -0.116, "energy_above_hull_meV_per_atom": 21, "cohesive_energy_eV_per_atom": 5.13, "band_gap_eV": 0.0, "states_at_fermi_level_per_eV_per_atom": 0.6, "unenhanced_sommerfeld_coefficient_mJ_per_K2_per_mol_of_atoms": 1.42, "density_g_per_cm3": 7.13, "volume_Å3_per_atom": 18.82, "magnetic_order": "ferromagnetic", "kind_of_order_is_decided_in_this_method": false, "net_moment_μB_per_formula_unit": 0.78, "dimensions_of_bonding": 3, "is_polar": false, "nearest_neighbours_Å": {"Zr–Cu": 2.83}, "neighbours": {"Zr1": "8 Cu at 2.83 Å and 6 Zr (4 at 3.23 and 2 at 3.37 Å)", "Zr2": "4 Cu at 2.84 Å and 9 Zr (4 at 3.13, 4 at 3.23 and 1 at 3.37 Å)", "Zr3": "4 Cu at 2.86 Å and 9 Zr (4 at 3.13, 4 at 3.23 and 1 at 3.45 Å)", "Cu1": "8 Zr at 2.86 Å and 4 Cu at 3.23 Å [distorted cuboctahedron]", "Cu2": "8 Zr (4 at 2.83 and 4 at 2.84 Å) and 4 Cu at 3.23 Å"}, "lowest_mixture_of_other_formulas": [{"formula": "Zr2Cu", "space_group": "I4/mmm", "share_of_atoms": 0.837, "formation_energy_eV_per_atom": -0.128, "structure_is_from": "the Materials Project"}, {"formula": "Zr7Cu10", "space_group": "Cmce", "share_of_atoms": 0.164, "formation_energy_eV_per_atom": -0.183, "structure_is_from": "the Materials Project"}], "energy_above_that_mixture_meV_per_atom": 21}, "structure": {"cell": {"a": 3.226, "c": 14.466}, "sites": [["Zr", "1a", 0, 0, 0], ["Zr", "2g", 0, 0, 0.2329], ["Zr", "2h", 0.5, 0.5, 0.3809], ["Cu", "1b", 0, 0, 0.5], ["Cu", "2h", 0.5, 0.5, 0.1159]], "relaxed_in": "r²SCAN", "before_relaxation": {"source": "a calculated one from the Alexandria database", "space_group": "P4/mmm", "cell": {"a": 3.221, "c": 14.706}, "sites": [["Zr", "1a", 0, 0, 0], ["Zr", "2g", 0, 0, 0.2348], ["Zr", "2h", 0.5, 0.5, 0.381], ["Cu", "1b", 0, 0, 0.5], ["Cu", "2h", 0.5, 0.5, 0.1161]]}}, "notes_on_the_results": {"notes": ["The relaxed crystal is itself among the listed phases, one from Alexandria.", "The magnetic order is undecided, since the lowest states are too close to rank with confidence."]}, "run_times": {"relaxation_and_ground_state": ["The learned potential PET-MAD, first guess at the structure, which DFT may not use (8 atoms): 16 s on 4 vCPUs (AMD EPYC).", "r²SCAN single point, 6 runs: from 9 s (8 atoms, 256 k-points, light settings) to 35 s (8 atoms, 576 k-points, spin-polarised) on 4 vCPUs (AMD EPYC), summing to 2.1 min.", "r²SCAN single point, 3 runs (spin-polarised): from 27 s (16 atoms, 288 k-points) to 36 s (32 atoms, 64 k-points, light settings) on 16 vCPUs (AMD EPYC), summing to 99 s.", "r²SCAN relaxation (8 atoms, 256 k-points, spin-polarised, 5 steps): 16 s on 16 vCPUs (AMD EPYC).", "r²SCAN single point, 2 runs (16 atoms, 128 k-points, spin-polarised, light settings): 62 to 68 s each on 4 vCPUs (AMD EPYC).", "r²SCAN single point, 2 runs (16 atoms, 128 k-points, spin-polarised, light settings): 78 to 79 s each on 16 vCPUs (AMD EPYC).", "r²SCAN single point with band energies (8 atoms, 576 k-points, bands at 162 k-points, spin-polarised): 17 s on 16 vCPUs (AMD EPYC).", "Together these used 95 vCPU-minutes."]}}